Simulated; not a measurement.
{"formula": "Zr9C4O2", "space_group": "P-3c1", "property": "electric field gradients and quadrupole couplings", "method": {"name": "r²SCAN", "program": "dft", "known_error": "In our tests on 74 crystals, none a known magnet or with a U, 83 quadrupole couplings lay typically 10% from the measured ones, but small ones can be far off, and in four salts with nearly degenerate d orbitals Fe's Mössbauer splittings were mostly 1.6 to 3 times too large."}, "notes": ["The gradients are for atoms at rest. Vzz is the tensor's principal value of largest size. A coupling is the size of eQVzz/h, for the isotope's tabulated quadrupole moment Q (Stone, IAEA, INDC(NDS)-0833, 2021). A site's number counts its element's sites in the structure's order.", "The gradients are those of the magnetic state, whose order, uneven filling of the orbitals or slight distortion can give a site a gradient or an asymmetry that the structure's symmetry forbids. Where it makes a site's atoms differ, the largest is given. An NQR line leaves out the hyperfine field of that order, which would split it."], "caution": "Some of these results are doubtful; see the notes after them.", "values": {"sites": {"Zr1": {"Vzz_1e21_V_per_m2": -11.5, "asymmetry": 0.63, "isotope": "91Zr", "quadrupole_coupling_size_MHz": 49.1, "highest_NQR_line_MHz": 13.8}, "Zr2": {"Vzz_1e21_V_per_m2": -8.12, "asymmetry": 0.75, "isotope": "91Zr", "quadrupole_coupling_size_MHz": 34.6, "highest_NQR_line_MHz": 9.52}, "C1": {"Vzz_1e21_V_per_m2": 0.07, "asymmetry": 0.0}, "C2": {"Vzz_1e21_V_per_m2": 0.17, "asymmetry": 0.0}, "O": {"Vzz_1e21_V_per_m2": -0.54, "asymmetry": 0.0, "Vzz_axis": "along c", "isotope": "17O", "quadrupole_coupling_size_MHz": 0.336, "highest_NQR_line_MHz": 0.101}}}, "structure": {"cell": {"a": 5.72, "c": 15.966}, "sites": [["Zr", "6f", 0.3272, 0, 0.25], ["Zr", "12g", 0.0089, 0.3422, 0.5825], ["C", "4d", "1/3", "2/3", 0.1737], ["C", "4d", "1/3", "2/3", 0.4949], ["O", "4c", 0, 0, 0.1646]], "relaxed_in": "r²SCAN", "starting_structure": "a calculated one from the Alexandria database"}, "ground_state": {"method": "r²SCAN", "program": "dft", "energy_above_hull_meV_per_atom": 106, "magnetic_order": "ferromagnetic", "kind_of_order_is_decided_in_this_method": false}, "notes_on_the_results": {"notes": ["By Löwdin's projections, O's p orbital along the axis of Vzz holds 1.66 electrons, and the two across it 1.65 each on average. These counts move charge from anions to cations, so they compare only between sites with like neighbours, and to about 0.03 electron. In our tests an imbalance of under 0.2 electron followed the gradient poorly.", "At Zr1, Zr2, C1 and C2, a coarser mesh of k-points may change the gradient by up to a quarter, or by 0.04 × 10²¹ V/m² where it is small.", "The remaining notes are on the crystal's structure and ground state.", "The magnetic order is undecided, since the lowest states are too close to rank with confidence. DFT often gives a metal weak moments that the real one lacks, so this one's may not be real."]}, "run_times": {"this_property": ["r²SCAN single point with electric field gradients, 2 runs (30 atoms, spin-polarised): 37 s (243 k-points) and 50 s (144 k-points) on 16 vCPUs (AMD EPYC).", "r²SCAN single point (30 atoms, 243 k-points, spin-polarised): 63 s on 16 vCPUs (AMD EPYC).", "Together these used 40 vCPU-minutes."]}}